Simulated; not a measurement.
{"formula": "C7H4INO4", "space_group": "P2_1/c", "property": "orbital make-up of the electronic states", "method": {"name": "r²SCAN+rVV10, with Löwdin's projections of the states", "program": "our DFT code", "known_error": "In our tests on 61 crystals, our DFT code and VASP agreed within 0.05 eV on a centre and 1 point on a share nine times in ten, but another choice of orbitals often changes a share by 10 to 60% of itself, and typically moves a centre by 0.1 eV, or by 0.3 for an early metal's d and 0.7 for a metal's p."}, "notes": ["Our DFT code projects the states on free atoms' orbitals, made orthogonal by Löwdin's method, and our own script averages over energy, so counts and shares are approximate.", "A shell's centre is the mean energy of the middle 80% of its filled states, over all its element's atoms, and its marks are the means around their 10% and 90% points. Its count includes its share of the bonds, so a formally empty shell has one too.", "Energies are from the valence-band top, and states are counted down to −12 eV. A shell may have gaps between its marks, so its centre is a mean and needn't be a level. Weight in a distant band can pull a mark far out, and the centre too.", "The shares of the highest filled and the lowest empty state are means over any states that are degenerate with them. Those within 0.3 eV can differ, since a flatter band nearby can outweigh that state.", "The rest of the states lies in shells that aren't named, such as most elements' outer s, or in no orbital, as between the atoms.", "These states are calculated without spin–orbit coupling, which would split I 5p.", "The remaining notes are on the crystal's structure and ground state.", "In a crystal of molecules, the gap in r²SCAN+rVV10 was typically 35 to 45% narrower than by G₀W₀ in our tests."], "caution": "Some of these results are doubtful; see the notes after them.", "values": {"filled_shells": {"C 2p": {"electrons_per_atom": 2.5, "centre_eV": -5.29, "lower_mark_eV": -9.2, "upper_mark_eV": -1.5}, "H 1s": {"electrons_per_atom": 0.6, "centre_eV": -6.52, "lower_mark_eV": -10.0, "upper_mark_eV": -2.5}, "O 2p": {"electrons_per_atom": 4.4, "centre_eV": -4.26, "lower_mark_eV": -8.7, "upper_mark_eV": -1.4}, "N 2p": {"electrons_per_atom": 1.8, "centre_eV": -8.16, "lower_mark_eV": -8.7, "upper_mark_eV": -6.6}, "I 5p": {"electrons_per_atom": 4.9, "centre_eV": -1.47, "lower_mark_eV": -4.3, "upper_mark_eV": -0.4}}, "shares_within_0.3_eV_of_the_valence_band_top_percent": {"I 5p": 53, "C 2p": 34, "O 2p": 12, "N 2p": 1, "the rest": 1}, "shares_within_0.3_eV_of_the_conduction_band_bottom_percent": {"O 2p": 41, "C 2p": 34, "N 2p": 22, "the rest": 3}, "shares_of_the_highest_filled_state_percent": {"I 5p": 57, "C 2p": 32, "O 2p": 10, "the rest": 1}, "shares_of_the_lowest_empty_state_percent": {"O 2p": 45, "N 2p": 26, "C 2p": 25, "I 5p": 1, "the rest": 3}}, "structure": {"cell": {"a": 8.176, "b": 15.211, "c": 7.179, "beta": 116.82}, "sites": [["C", "4e", 0.0121, 0.2099, 0.3652], ["C", "4e", 0.0299, 0.6305, 0.6458], ["C", "4e", 0.0807, 0.2033, 0.8752], ["C", "4e", 0.1696, 0.6986, 0.1671], ["C", "4e", 0.2075, 0.6446, 0.6777], ["C", "4e", 0.2638, 0.1904, 0.8961], ["C", "4e", 0.278, 0.7291, 0.6876], ["H", "4e", 0.0216, 0.0646, 0.859], ["H", "4e", 0.2358, 0.1616, 0.3996], ["H", "4e", 0.3106, 0.1219, 0.9048], ["H", "4e", 0.4171, 0.7365, 0.7097], ["O", "4e", 0.1153, 0.1403, 0.3855], ["O", "4e", 0.2641, 0.0037, 0.189], ["O", "4e", 0.3641, 0.2482, 0.4016], ["O", "4e", 0.4926, 0.5861, 0.7709], ["N", "4e", 0.3288, 0.5705, 0.7138], ["I", "4e", 0.2822, 0.5732, 0.1914]], "relaxed_in": "r²SCAN+rVV10", "starting_structure": "a measured one from the Crystallography Open Database"}, "ground_state": {"method": "r²SCAN+rVV10", "program": "our DFT code", "energy_above_hull_meV_per_atom": 450, "magnetic_order": "none"}, "notes_on_the_results": {"notes": ["What a shell has below the lowest energy that is counted, as in the 2s bands of N, O and F, is left out, so its count can be short. That limit may run through a band here, so the marks and centres of H 1s may depend on it."]}, "run_times": {"this_property": ["Our DFT code, r²SCAN+rVV10 single point with density of states (68 atoms, 48 k-points, 288-point k-mesh for the density of states): 7.5 min on 16 vCPUs (Intel Xeon)."]}}